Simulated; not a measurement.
{"formula": "CaGeSe2", "space_group": "Pmn2_1", "property": "lattice thermal conductivity", "of": {"temperature_K": 600}, "method": {"name": "the phonons' Boltzmann equation with three-phonon, four-phonon and isotope scattering, and wave-like tunnelling between branches, on forces from r²SCAN+rVV10", "program": "The DFT code, phono3py 4.13 and FourPhonon 1.3, with our own scripts for the force constants", "known_error": "In our tests near 300 K, some in PBEsol, crystals that were too anharmonic for this method or had imaginary modes came out at 0.3 to 4 times the measured value."}, "notes": ["The crystal is taken as perfectly ordered, and any mixing of its elements on one kind of site, as in a solid solution, would usually lower the conductivity, and greatly if their masses differ widely.", "An element's sites are numbered in the order in which the structure lists them.", "Wavevectors q are in the reciprocal axes of the conventional cell.", "The remaining notes are on the crystal's structure and ground state.", "The gap in r²SCAN+rVV10 is typically 20 to 30% too narrow, by our tests."], "caution": "Some of these results are doubtful; see the notes after them.", "structure": {"cell": {"a": 4.036, "b": 11.659, "c": 4.172}, "sites": [["Ca", "2a", 0, 0.128, 0], ["Ge", "2a", 0, 0.6216, 0.0272], ["Se", "2a", 0, 0.3819, 0.9362], ["Se", "2a", 0, 0.8717, 0.0017]], "relaxed_in": "r²SCAN+rVV10", "starting_structure": "a calculated one from the Open Quantum Materials Database"}, "values": {"conductivity_W_per_m_K": null}, "ground_state": {"method": "r²SCAN+rVV10", "program": "dft", "energy_above_hull_meV_per_atom": 63, "magnetic_order": "none"}, "notes_on_the_results": {"notes": ["The conductivity isn't settled, since in displacements as large as thermal motion's at 600 K the cubic forces are 31.8% of the harmonic ones, and we trust force constants of the lattice at rest only up to 30%. The fitted force constants give no imaginary phonon.", "Its phonons' widths are on average 18.4% of their frequencies, counting none as over 100%, where we trust this perturbation theory only up to 8%. Without four-phonon scattering, whose calculated rates are unsure once they are so high, the mean width would be 9.5%. The solution itself came to 0.86 W/(m K), as a mean over directions. That and the figures below may be far off, and count as no values. In our tests, crystals that were too anharmonic mostly came out at 0.4 to 0.9 times their measured conductivities, but CuI at 4 times. The force constants were fitted to the forces in 178 randomly displaced supercells, with Born charges found by perturbation theory with r²SCAN.", "By direction, the solution came to 1.06 W/(m K) along a, 0.56 along b and 0.95 along c.", "The heat capacity is 1.67 MJ/(m³ K). In displacements as large as classical thermal motion's, the cubic forces are 32% of the harmonic ones. The strongest bonds set that figure, which says little of a loosely held atom. Over all the modes, most of which carry little heat, the phonons' widths are on average 18.4% of their frequencies, and would be 9.5% without four-phonon scattering. Four-phonon collisions make 34% of the scattering of those that carry the heat.", "Half of the heat is carried by phonons below 96 cm⁻¹, and nine tenths below 203, in a spectrum that reaches 257. Half is carried by free paths of over 1.4 nm, in modes that hold 6.1% of the heat capacity. Half is carried by phonons that are faster than 2.0 km/s, and half by those that live longer than 0.72 ps. These medians follow whichever modes still carry the heat, so more scattering can raise them.", "By frequency, in steps of 25 cm⁻¹ from zero, the shares of the heat are 16, 13, 7, 19, 14, 11, 5, 4 and 7%, with 5% above 225. By branch, counted from the lowest at each wavevector, the first 6 carry 11, 11, 8, 3, 3 and 4%, and the other 18 together 60%.", "These are the 8 modes with the largest shares of the heat on this mesh of 1,275 wavevectors, each with its number of equivalent wavevectors, its frequency, speed and lifetime, and their joint share: branch 1 at q = (0, 1/5, 0), ×2, 12 cm⁻¹, 2.1 km/s, 32 ps, 1.8%; branch 2 at q = (0, 1/5, 0), ×2, 12 cm⁻¹, 2.1 km/s, 30 ps, 1.7%; branch 3 at q = (0, 0, 1/15), ×2, 22 cm⁻¹, 3.8 km/s, 9.6 ps, 1.6%; branch 1 at q = (0, 0, 1/15), ×2, 12 cm⁻¹, 2.1 km/s, 25 ps, 1.3%; branch 3 at q = (1/17, 0, 0), ×2, 22 cm⁻¹, 4.2 km/s, 7.4 ps, 1.3%; branch 2 at q = (1/17, 0, 1/15), ×4, 16 cm⁻¹, 2.2 km/s, 10 ps, 1.0%; branch 2 at q = (1/17, 0, 0), ×2, 14 cm⁻¹, 3.0 km/s, 9.8 ps, 0.9%; branch 1 at q = (1/17, 0, 1/15), ×4, 14 cm⁻¹, 2.0 km/s, 11 ps, 0.9%. The modes nearest Γ also stand for the longer waves that the mesh misses, so their shares, and those of the lowest frequencies, depend on the mesh. The four-phonon rates are sampled at random, so the lifetime and share of a mode that is scattered mostly that way can be far off.", "It would be 47% higher without four-phonon scattering, 1% higher with one isotope of each element, and 1% lower by relaxation times, which treat every collision as resisting the flow. Tunnelling between modes gives 36% of it, or 0.31 W/(m K), which is left out of the shares of the heat above. Our own correction for the longest sound waves, which phono3py's mesh samples poorly, gives 4% of the conductivity. In grains of 100 nm, whose walls scatter every phonon, it is 0.82 W/(m K), or 95% as much. That includes 0.31 W/(m K) of tunnelling, which was calculated again with the walls' scattering added to the modes' widths. Of the heat in those grains, tunnelling aside, half is carried below 98 cm⁻¹ and nine tenths below 205, and the lowest three branches carry 27%. With tunnelling, the conductivity within such a grain is 1.04 W/(m K) along a, 0.52 along b and 0.91 along c. Tunnelling isn't calculated again for the mean values without four-phonon scattering and with one isotope of each element, but is held at 0.31 W/(m K).", "By the fitted force constants, the lowest optical mode at Γ is 44 cm⁻¹, moving the atoms mostly along c, with 64% of its kinetic energy on Se (37% on Se2 and 26% on Se1), 19% on Ca and 18% on Ge; and the lowest mode of the waves that double the cell, at q = (0, 1/2, 0), is 28 cm⁻¹, moving the atoms mostly along c, with 55% of its kinetic energy on Se (52% on Se1) and 44% on Ge. Under 40 cm⁻¹ the fit can be off by tens of cm⁻¹, and can hide a weak instability. A mode can be low because its atoms are heavy, so these shares needn't show which atom is held most loosely.", "At 600 K its phonons are strongly damped. Heat then also shifts their frequencies, which is left out, and can change the value by a third or more.", "A separate calculation of its harmonic spectrum, by frozen waves, found no imaginary mode at its own wavevectors.", "The remaining notes are on the crystal's structure and ground state.", "Another structure of this formula, one from Alexandria in space group Pm, lies 27 meV per atom below the crystal."]}, "run_times": {"this_property": ["Drawing of randomly displaced supercells: 2 s on 4 vCPUs (Intel Xeon).", "r²SCAN+rVV10 single point, 180 runs: from 9 s (24 atoms, 24 k-points) to 76 s (40 atoms, 24 k-points) on 16 vCPUs (Intel Xeon), summing to 74 min.", "r²SCAN+rVV10 single point, 2 runs (24 atoms, 12 k-points): 39 s each on 4 vCPUs (Intel Xeon).", "r²SCAN DFPT permittivity and Born charges with their ground state (8 atoms, 120 k-points, 360-point k-mesh for the density and further k-points of its own for the field's response): 3.1 min on 16 vCPUs (Intel Xeon).", "phono3py and FourPhonon, phonon Boltzmann transport with three-phonon scattering and randomly sampled four-phonon processes, after a fit of force constants to given forces (8 atoms, 1,275 three-phonon q-points): 3.0 min on 16 vCPUs (AMD EPYC).", "Together these used 22 vCPU-hours."]}}